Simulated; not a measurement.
{"formula": "CePd2Si2", "space_group": "I4/mmm", "property": "magnetic moments under pressure", "method": {"name": "r²SCAN, from cells of slightly less and more volume with the shape and atoms relaxed, at 0 K", "program": "dft", "known_error": "In our tests of r²SCAN on three strongly magnetic metals, the net moment's fall with pressure was within 12% of the measured one in two of them, but three times too small in YFe₂, and in 29 crystals whose d ln m/d ln V was 1 or more, another meta-GGA found no magnetic order in half, and typically differed by a factor of two in the rest."}, "notes": ["The remaining notes are on the crystal's structure and ground state.", "r²SCAN leaves the 4f electron of trivalent Ce at the Fermi level, which can make an insulator a metal. A partly filled 4f shell has several states in r²SCAN, and a calculation can end in one that is up to 0.1 eV per atom above the lowest.", "r²SCAN can give a metal moments that are too large, or that the real one lacks, and can choose the wrong order."], "caution": "The crystal's structure or ground state is in some doubt; see the notes after the results.", "values": {"log_moment_slope_with_log_volume": 1.54, "hydrostatic_bulk_modulus_GPa": 124}, "structure": {"cell": {"a": 4.232, "c": 9.909}, "sites": [["Ce", "2a", 0, 0, 0], ["Pd", "4d", 0, 0.5, 0.25], ["Si", "4e", 0, 0, 0.3809]], "relaxed_in": "r²SCAN", "starting_structure": "a calculated one from the Materials Project"}, "ground_state": {"method": "r²SCAN", "program": "dft", "energy_above_hull_meV_per_atom": 0, "magnetic_order": "antiferromagnetic"}, "notes_on_the_results": {"notes": ["With 2% less and more volume (steps of 0.02 in ln V), and the shape and atoms relaxed, in the same magnetic order, the pressure changes by +2.59 and −2.37 GPa, which is a bulk modulus of 124 GPa. Each 1% of volume changes a by 0.42% and c by 0.17%.", "The integral of the spin density's size, which is 0.20 μB per atom, changes by −3.27% when squeezed and by +2.91% when stretched, so d ln m/d ln V is 1.54.", "The remaining notes are on the crystal's structure and ground state.", "Learned potentials relaxed some other structures of this formula and put them higher, and DFT didn't calculate them, so one may still be lower."]}, "run_times": {"this_property": ["r²SCAN relaxation in a fixed cell, 8 runs (10 atoms, 576 k-points, spin-polarised): from 99 s (3 steps) to 2.6 min (1 step) on 16 vCPUs (AMD EPYC), summing to 17 min."]}}